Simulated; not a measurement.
{"series": "A metal's adatom takes a ligand from the terrace and desorbs (the metal and its face: Ru on Ru(0001); the element that it takes: Cl; the atoms of that element that it already has: 2; the atoms of that element on the cell's terrace: 1)", "what_changes": "its other ligands, which are O atoms", "about": "These values are gathered from the members' own records, and the series may have further members that aren't given here. A pair of members is compared in the methods that have both. The methods disagree on it if two put it in opposite orders, each by more than any stated margin, and it's otherwise too close to tell if one is within that margin. Signs are counted likewise. A percentage is null where the mean size is within the margin. Agreement between methods doesn't show that they're right.", "quantities": [{"quantity": "the reaction energy of the ligand's uptake, to the lowest adsorbed product found, in eV", "methods_and_checks": ["Plane-wave PAW DFT on slabs in the DFT code, with no zero-point terms. A learned potential proposed the structures, r²SCAN+rVV10 converged them, and any other method is a single point on those. This sort of step hasn't been checked against measurements. In a related check of 14 measured bonds of H, O, Cl and I atoms to metals, r²SCAN+rVV10 overbound by a mean 12% (28% in the four with a halogen), where RPBE erred by 5%. RPBE has no dispersion term, so can put a state that dispersion binds, as it does a large adsorbed molecule, far too high. The methods' agreement is therefore also counted without it."], "members": [{"member": "0", "note": "Its own record lists a doubt.", "r²SCAN+rVV10": 1.1, "rev-vdW-DF2": 1.02, "RPBE": 0.87}, {"member": "1", "note": "Its own record lists a doubt.", "r²SCAN+rVV10": 0.18, "rev-vdW-DF2": 0.21, "RPBE": 0.42}], "agreement": {"margin": 0.03, "all methods but RPBE": {"on_each_member's_sign": {"agree": 2, "disagree": 0}, "on_each_pair's_order": {"agree": 1, "disagree": 0}}, "all methods": {"on_each_member's_sign": {"agree": 2, "disagree": 0}, "on_each_pair's_order": {"agree": 1, "disagree": 0}}, "rev-vdW-DF2 against r²SCAN+rVV10": {"on_each_member's_sign": {"agree": 2, "disagree": 0}, "on_each_pair's_order": {"agree": 1, "disagree": 0}, "mean_difference": -0.025, "mean_absolute_difference_as_percent_of_the_mean_size": 8.6, "mean_absolute_difference_in_changes_between_members_as_percent_of_their_mean_size": 12.0}, "RPBE against r²SCAN+rVV10": {"on_each_member's_sign": {"agree": 2, "disagree": 0}, "on_each_pair's_order": {"agree": 1, "disagree": 0}, "mean_difference": 0.005, "mean_absolute_difference_as_percent_of_the_mean_size": 36.7, "mean_absolute_difference_in_changes_between_members_as_percent_of_their_mean_size": 51.1}}}, {"quantity": "the desorption energy of the lowest adsorbed product found, in eV", "methods_and_checks": ["Plane-wave PAW DFT on slabs in the DFT code, with no zero-point terms. A learned potential proposed the structures, r²SCAN+rVV10 converged them, and any other method is a single point on those. This sort of step hasn't been checked against measurements. In a related check of 14 measured bonds of H, O, Cl and I atoms to metals, r²SCAN+rVV10 overbound by a mean 12% (28% in the four with a halogen), where RPBE erred by 5%. RPBE has no dispersion term, so can put a state that dispersion binds, as it does a large adsorbed molecule, far too high. The methods' agreement is therefore also counted without it."], "members": [{"member": "0", "note": "Its own record lists a doubt.", "r²SCAN+rVV10": 5.12, "rev-vdW-DF2": 5.08, "RPBE": 3.25}, {"member": "1", "note": "Its own record lists a doubt.", "r²SCAN+rVV10": 6.34, "rev-vdW-DF2": 5.73, "RPBE": 3.53}], "agreement": {"margin": 0.03, "all methods but RPBE": {"on_each_member's_sign": {"agree": 2, "disagree": 0}, "on_each_pair's_order": {"agree": 1, "disagree": 0}}, "all methods": {"on_each_member's_sign": {"agree": 2, "disagree": 0}, "on_each_pair's_order": {"agree": 1, "disagree": 0}}, "rev-vdW-DF2 against r²SCAN+rVV10": {"on_each_member's_sign": {"agree": 2, "disagree": 0}, "on_each_pair's_order": {"agree": 1, "disagree": 0}, "mean_difference": -0.325, "mean_absolute_difference_as_percent_of_the_mean_size": 5.7, "mean_absolute_difference_in_changes_between_members_as_percent_of_their_mean_size": 46.7}, "RPBE against r²SCAN+rVV10": {"on_each_member's_sign": {"agree": 2, "disagree": 0}, "on_each_pair's_order": {"agree": 1, "disagree": 0}, "mean_difference": -2.34, "mean_absolute_difference_as_percent_of_the_mean_size": 40.8, "mean_absolute_difference_in_changes_between_members_as_percent_of_their_mean_size": 77.0}}}, {"quantity": "the reaction energy, to the product in the gas, in eV", "methods_and_checks": ["Plane-wave PAW DFT on slabs in the DFT code, with no zero-point terms. A learned potential proposed the structures, r²SCAN+rVV10 converged them, and any other method is a single point on those. This sort of step hasn't been checked against measurements. In a related check of 14 measured bonds of H, O, Cl and I atoms to metals, r²SCAN+rVV10 overbound by a mean 12% (28% in the four with a halogen), where RPBE erred by 5%. RPBE has no dispersion term, so can put a state that dispersion binds, as it does a large adsorbed molecule, far too high. The methods' agreement is therefore also counted without it."], "members": [{"member": "0", "note": "Its own record lists a doubt.", "r²SCAN+rVV10": 6.23, "rev-vdW-DF2": 6.1, "RPBE": 4.11}, {"member": "1", "note": "Its own record lists a doubt.", "r²SCAN+rVV10": 6.52, "rev-vdW-DF2": 5.95, "RPBE": 3.96}], "agreement": {"margin": 0.03, "all methods but RPBE": {"on_each_member's_sign": {"agree": 2, "disagree": 0}, "on_each_pair's_order": {"agree": 0, "disagree": 1}}, "all methods": {"on_each_member's_sign": {"agree": 2, "disagree": 0}, "on_each_pair's_order": {"agree": 0, "disagree": 1}}, "rev-vdW-DF2 against r²SCAN+rVV10": {"on_each_member's_sign": {"agree": 2, "disagree": 0}, "on_each_pair's_order": {"agree": 0, "disagree": 1}, "mean_difference": -0.35, "mean_absolute_difference_as_percent_of_the_mean_size": 5.5, "mean_absolute_difference_in_changes_between_members_as_percent_of_their_mean_size": 151.7}, "RPBE against r²SCAN+rVV10": {"on_each_member's_sign": {"agree": 2, "disagree": 0}, "on_each_pair's_order": {"agree": 0, "disagree": 1}, "mean_difference": -2.34, "mean_absolute_difference_as_percent_of_the_mean_size": 36.7, "mean_absolute_difference_in_changes_between_members_as_percent_of_their_mean_size": 151.7}}}]}